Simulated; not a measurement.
{"formula": "C8H17ClF2N3O2P", "space_group": "P-1", "property": "relaxed structure and formation energy", "method": {"name": "r²SCAN+rVV10", "program": "dft", "known_error": "On molecular and organic crystals with hydrogen in our tests, none with a Hubbard U, it put 14 formation energies 0.1 eV per atom below their measured enthalpies, and made volumes 5% too small, on average. Its competing phases and elements may have used any of our builds. Put on one zero, their energies agreed within 0.13 meV per atom in nine of ten, but about one magnetic run in fifty ended in another state."}, "notes": ["The hull is built from a list of measured and predicted phases of these elements, in the same method. Most of those were relaxed by a learned potential and then loosely by DFT, which in a few left the potential's cell as it was.", "The formation energy leaves out zero-point energy, which matters with so much hydrogen, and in our tests those of compounds rich in N–H bonds lay 0.06 to 0.19 eV per atom below their measured enthalpies.", "The cohesive energy is relative to free atoms, and not to free molecules.", "An organic compound can lie far above the hull and still keep, since its bonds change only over high barriers.", "The groups are judged by their atoms' distances, and leave out bonds to metals.", "A label such as C1 counts that element's sites, in the structure's order.", "Our list of phases has no other structure of this formula, so none was compared.", "In a crystal of molecules, the gap in r²SCAN+rVV10 was typically 35 to 45% narrower than by G₀W₀ in our tests."], "structure": {"cell": {"a": 7.84, "b": 9.629, "c": 9.708, "alpha": 99.69, "beta": 106.1, "gamma": 109.92}, "sites": [["C", "2i", 0.022, 0.3474, 0.242], ["C", "2i", 0.1604, 0.5082, 0.252], ["C", "2i", 0.1847, 0.6955, 0.8608], ["C", "2i", 0.1679, 0.3016, 0.9082], ["C", "2i", 0.2566, 0.1242, 0.3921], ["C", "2i", 0.2766, 0.3158, 0.8002], ["C", "2i", 0.3757, 0.0602, 0.3173], ["C", "2i", 0.3769, 0.2051, 0.7998], ["H", "2i", 0.0911, 0.6506, 0.584], ["H", "2i", 0.0725, 0.2628, 0.1978], ["H", "2i", 0.0353, 0.179, 0.6047], ["H", "2i", 0.0607, 0.1831, 0.8794], ["H", "2i", 0.1242, 0.5965, 0.3081], ["H", "2i", 0.1499, 0.5187, 0.14], ["H", "2i", 0.0921, 0.3777, 0.9047], ["H", "2i", 0.1876, 0.6921, 0.9732], ["H", "2i", 0.2425, 0.6156, 0.8192], ["H", "2i", 0.2798, 0.8118, 0.8683], ["H", "2i", 0.3113, 0.531, 0.3134], ["H", "2i", 0.2697, 0.3318, 0.0224], ["H", "2i", 0.2687, 0.0855, 0.7559], ["H", "2i", 0.3859, 0.4344, 0.8334], ["H", "2i", 0.4567, 0.3468, 0.4331], ["H", "2i", 0.466, 0.2233, 0.7304], ["H", "2i", 0.4716, 0.2227, 0.9133], ["P", "2i", 0.2165, 0.3701, 0.5305], ["O", "2i", 0.1058, 0.0331, 0.3943], ["O", "2i", 0.3624, 0.5322, 0.6054], ["N", "2i", 0.0184, 0.332, 0.3904], ["N", "2i", 0.1407, 0.2887, 0.6484], ["N", "2i", 0.331, 0.2785, 0.4472], ["Cl", "2i", 0.3102, 0.0661, 0.1275], ["F", "2i", 0.3332, 0.9136, 0.318], ["F", "2i", 0.4316, 0.8598, 0.6124]], "relaxed_in": "r²SCAN+rVV10", "before_relaxation": {"source": "a measured one from the Crystallography Open Database", "space_group": "P-1", "cell": {"a": 8.199, "b": 9.673, "c": 9.833, "alpha": 99.78, "beta": 106, "gamma": 110.77}, "sites": [["C", "2i", 0.0238, 0.3447, 0.2561], ["C", "2i", 0.1427, 0.5066, 0.2568], ["C", "2i", 0.1816, 0.7104, 0.8378], ["C", "2i", 0.1941, 0.3157, 0.9138], ["C", "2i", 0.2534, 0.1196, 0.3912], ["C", "2i", 0.2958, 0.3209, 0.806], ["C", "2i", 0.3618, 0.055, 0.3134], ["C", "2i", 0.3848, 0.208, 0.809], ["H", "2i", 0.0483, 0.658, 0.5661], ["H", "2i", 0.0704, 0.2721, 0.2126], ["H", "2i", 0.0753, 0.1993, 0.6225], ["H", "2i", 0.0965, 0.2108, 0.8884], ["H", "2i", 0.1051, 0.5809, 0.3053], ["H", "2i", 0.1246, 0.509, 0.1547], ["H", "2i", 0.1366, 0.3888, 0.9081], ["H", "2i", 0.1939, 0.7084, 0.9394], ["H", "2i", 0.2309, 0.6419, 0.7959], ["H", "2i", 0.2525, 0.8163, 0.8386], ["H", "2i", 0.275, 0.5341, 0.3111], ["H", "2i", 0.2834, 0.3442, 0.0148], ["H", "2i", 0.2867, 0.102, 0.7749], ["H", "2i", 0.3976, 0.4277, 0.8361], ["H", "2i", 0.4368, 0.3292, 0.4391], ["H", "2i", 0.4568, 0.2195, 0.7437], ["H", "2i", 0.4685, 0.2294, 0.9105], ["P", "2i", 0.2326, 0.3697, 0.5371], ["O", "2i", 0.108, 0.0299, 0.3943], ["O", "2i", 0.3783, 0.5302, 0.6082], ["N", "2i", 0.0382, 0.3356, 0.4071], ["N", "2i", 0.1646, 0.2901, 0.6557], ["N", "2i", 0.3309, 0.2746, 0.4482], ["Cl", "2i", 0.3048, 0.0663, 0.1311], ["F", "2i", 0.3146, 0.9068, 0.3086], ["F", "2i", 0.4528, 0.8682, 0.6156]]}}, "values": {"formation_energy_eV_per_atom": -0.484, "energy_above_hull_meV_per_atom": 223, "cohesive_energy_eV_per_atom": 4.25, "band_gap_eV": 4.16, "gap_is_direct": true, "least_direct_gap_eV": 4.16, "density_g_per_cm3": 1.53, "volume_Å3_per_atom": 9.31, "magnetic_order": "none", "covalent_groups_of_non_metals_per_formula_unit": {"C8H17ClF2N3O2P": 1}, "dimensions_of_bonding": 0, "is_polar": false, "nearest_neighbours_Å": {"H–N": 1.01, "C–H": 1.09, "C–O": 1.22, "C–F": 1.34, "P–O": 1.49, "C–Cl": 1.79}, "neighbours": {"C1 and C6": "1 H at 1.09 to 1.10 Å, 1 N at 1.48 Å and 2 C at 1.52 to 1.53 Å", "C2, C3, C4 and C8": "3 H at 1.09 Å and 1 C at 1.52 to 1.53 Å", "C5": "1 O at 1.22 Å, 1 N at 1.34 Å (O–C–N 126°) and 1 C at 1.55 Å", "C7": "2 F at 1.34 Å (108° apart), 1 C at 1.55 Å and 1 Cl at 1.79 Å", "H1": "1 N at 1.01 Å, facing 1 F at 2.65 Å (N–H···F 128°)", "H2, H4, H5, H6, H7, H8, H9, H10, H11, H12, H13, H14, H16 and H17": "1 C at 1.09 to 1.10 Å", "H3": "1 N at 1.02 Å, facing 1 O at 1.97 Å (N–H···O 155°)", "H15": "1 N at 1.04 Å, facing 1 O at 1.68 Å (N–H···O 171°)", "P": "1 O at 1.49 Å and 3 N (1 at 1.62, 1 at 1.63 and 1 at 1.71 Å)", "O1": "1 C at 1.22 Å", "O2": "1 P at 1.49 Å", "N1, N2 and N3": "1 H at 1.01 to 1.04 Å, 1 C at 1.34 to 1.48 Å and 1 P at 1.62 to 1.71 Å (C–N–P 121 to 122°)", "Cl": "1 C at 1.79 Å", "F1 and F2": "1 C at 1.34 Å"}, "lowest_mixture_of_other_formulas": [{"formula": "(NH4)2PO3F", "space_group": "P2_1/c", "share_of_atoms": 0.294, "formation_energy_eV_per_atom": -1.196}, {"formula": "CH4", "space_group": "I-43m", "share_of_atoms": 0.221, "formation_energy_eV_per_atom": -0.258, "structure_is_from": "the Materials Project"}, {"formula": "C", "share_of_atoms": 0.191}, {"formula": "NH4Cl", "space_group": "P-43m", "share_of_atoms": 0.176, "formation_energy_eV_per_atom": -0.706, "structure_is_from": "the Materials Project"}, {"formula": "PNH3F5", "space_group": "P2_1/c", "share_of_atoms": 0.065, "formation_energy_eV_per_atom": -1.989, "structure_is_from": "the Materials Project"}, {"formula": "NH4F", "space_group": "P-43m", "share_of_atoms": 0.039, "formation_energy_eV_per_atom": -0.962, "structure_is_from": "our own calculations"}, {"formula": "PN2H", "space_group": "P2_12_12_1", "share_of_atoms": 0.013, "formation_energy_eV_per_atom": -0.521, "structure_is_from": "the Materials Project"}], "energy_above_that_mixture_meV_per_atom": 223}, "measured": ["Measured at 100 K: a = 8.199 Å, b = 9.673 Å, c = 9.833 Å, α = 99.78°, β = 106.00° and γ = 110.77° (Pourayoubi and Saneei, Acta Crystallographica E, 2011; COD 2229356). The relaxed volume is 5.3% smaller. In the measured cell, the relaxed fractional coordinates put every atom but H within 0.29 Å of its measured place, and every H within 0.40 Å. A measured place of H is often rough, above all where it was found with X-rays, which hardly see H and put it too near the atom that it is bonded to."], "notes_on_the_results": {"notes": ["DFT reaches this structure both by itself and after a learned potential has taken the relaxation's first steps. No distortion of lower symmetry was looked for, except any that an order of spins or orbitals brings, so the crystal may be unstable against one.", "Its volume ends 5% smaller than in the measured structure from which it began. The calculation leaves out thermal and zero-point expansion.", "The strongest bonds, judged by their lengths, form separate C₈H₁₇PO₂N₃ClF₂ groups, and the shortest contact between those is H–O at 1.68 Å. Between atoms other than H it is O–N at 2.72 Å.", "The formation energy is relative to graphite, H₂ molecules, black P (measured enthalpies usually start from red P or else from white P, which lies higher), O₂ molecules, N₂ molecules, Cl₂ molecules and F₂ molecules.", "The NH₄F in the mixture lies 11 meV per atom below a measured form, which is in space group P6_3mc (COD 2107259).", "No moments survive from a start with parallel spins.", "The band gap is direct, at Γ. The valence bands are as high at the zone-boundary point k = (0, 0.5, 0), to within 0.01 eV. Here k is in the reciprocal axes of the conventional cell."]}, "run_times": {"relaxation_and_ground_state": ["The learned potential PET-MAD, first guess at the structure, which DFT may not use (68 atoms): 28 s on 4 vCPUs (Intel Xeon).", "r²SCAN+rVV10 single point, 2 runs (68 atoms, 18 k-points, spin-polarised): 12 to 17 s each on 16 vCPUs (AMD EPYC).", "r²SCAN+rVV10 relaxation, 4 runs (68 atoms): from 10 s (18 k-points, 2 steps) to 44 s (18 k-points, 16 steps) on 16 vCPUs (AMD EPYC), summing to 99 s.", "r²SCAN+rVV10 single point with band energies, 2 runs (68 atoms, 18 k-points): 17 s (bands at 37 k-points) and 43 s (bands at 81 k-points) on 16 vCPUs (Intel Xeon).", "Together these used 52 vCPU-minutes."]}}